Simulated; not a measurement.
{"material": "amorphous SiO₂/largely crystalline HfO₂ with an oxide layer of 75% Y and 25% P", "family": "dipole layers between amorphous silica and largely crystalline hafnia", "design": {"dopant": "P", "codopant": "Y", "share": 75}, "added_cations_1e14_per_cm2": {"P": 1.81, "Y": 5.44}, "method": "Learned potentials made this structure. NEP89 quenched the two films, and PET-MAD relaxed them, and then, with every mass set to 25 u, melted the middle of the stack at 5000 K, held it at 3200 K for 4.5 ps, cooled it to 1400 K in 9 ps and then to 100 K, and relaxed it. r²SCAN at 500 eV (PAW, Γ point, dipole correction) then relaxed it for up to 12 steps, towards 0.12 eV/Å. Atoms tagged 0 stayed where the potentials put them, and those tagged 2 moved as one body. The undoped stacks' and crystalline oxides' values were calculated beforehand in the DFT code, with the same PAW files. A threshold shift is the vacuum step of a blank, which is the same stack with a layer of HfO₂, less this stack's. In trials with P alone, no chain of bonds joined the silica to the hafnia in 3 of 16 cells. The shift of such a cell is that of two separate faces with the oxide between them, and not of a bonded gate stack.", "check_against_measurements": "This method missed its check: for six elements, differences between mean shifts were 0.32 V off, where 0.25 was allowed and predicting no change gives 0.44. That supports a large change's direction, and not its size. The other quantities are unchecked. No measured shift was compared for P. Measured with Y alone, in other stacks: −0.14 V for 0.1 nm of its oxide, and −0.22 V for 0.7 nm (Zheng et al., IEEE Transactions on Electron Devices, 2022).", "limits": "There is no silicon channel, gate metal or fixed charge, and the layer was put at the interface by hand. The potentials have no explicit long-range electrostatics. PET-MAD's energies favour large dipoles more than r²SCAN's do, so it probably exaggerates differences between layers. The slab's free faces can set its gap. The melt's height is fixed by an assumed volume for each oxide, which the added thickness mostly repeats.", "note": "This is one small glass. Its step scatters from glass to glass by 0.6 to 1.2 V, depending on the layer, so only the mean of many is a prediction. A state's shares are as the DFT code divides it among the atoms, and another division would give other shares.", "zero_of_the_shifts": "The blank only adds HfO₂ to HfO₂, which should shift nothing, yet its vacuum step lies 0.26 ± 0.05 V from that of the stack with no layer, for an unknown cause. So the zero of these shifts is unsure by about that much, and those from the blank were mostly more negative than the measured ones.", "threshold_shift_of_all_cells_V": {"mean": -0.339, "standard_error": 0.076, "cells": 128, "mean_from_the_stack_with_no_layer": -0.074}, "r2SCAN": {"vacuum_step_hafnia_less_silica_eV": -1.066, "slab_gap_eV": 4.13, "highest_filled_state_shares": {"O": 0.94, "Si": 0.04, "Hf": 0.0, "P": 0.0, "Y": 0.02}, "lowest_empty_state_shares": {"O": 0.39, "Si": 0.0, "Hf": 0.61, "P": 0.0, "Y": 0.0}, "threshold_shift_V": -0.483, "largest_force_left_eV_per_angstrom": 0.101, "dopants": {"P": {"effective_coordination_number": 3.93, "oxygen_bond_angstrom": 1.541, "share_of_its_oxygens_on_Si": 0.12, "share_of_its_oxygens_on_Hf": 0.62}, "Y": {"effective_coordination_number": 5.5, "oxygen_bond_angstrom": 2.272, "share_of_its_oxygens_on_Si": 0.54, "share_of_its_oxygens_on_Hf": 0.5}}, "Si_O_Si_bridges": 42, "oxygens_on_one_Si": 12, "O_O_bonds": 0}, "structure_from_the_learned_potentials": {"cell_angstrom": [10.5, 10.5, 30.0], "elements": "O O Si O O O O O O O Si O O O Si Si O O Si Si O O Si Si O O Si O Si Si O Si Si Si Si Si O Si Si O Si O Si O O O O O Si O O O O O O Si O O O O O O O Si O O Si O O O O O Hf O O Hf O O O O O Hf Hf Hf O Hf O O O O Hf O O O Hf O O Hf Hf O O O O O O O Hf O O O Hf Hf Hf O O O O O O O O Hf O O O Hf Hf Hf O Hf O Hf O O Hf O O O O Hf Hf Hf O O O P Y O O O O O Y O O O O Y O O O Y P Y O Y", "tags": "0101110100101101000010010111110001110000000001010000111101111101111110002112122122111122222122111122112112122111211221212211211212222112112212211111111111111111111111", "positions_angstrom": [[8.918, 8.432, 8.615], [4.794, 8.954, 12.563], [9.775, 1.052, 7.381], [8.633, 7.767, 11.12], [8.133, 10.312, 10.315], [6.35, 8.55, 10.238], [4.837, 8.443, 8.213], [7.04, 2.413, 15.947], [6.283, 1.078, 8.829], [0.777, 1.049, 6.794], [5.763, 2.886, 14.985], [5.702, 6.305, 5.784], [0.904, 10.205, 10.934], [4.603, 6.429, 10.126], [7.134, 6.383, 6.657], [0.921, 9.713, 12.51], [3.78, 4.45, 5.529], [2.109, 9.531, 5.669], [1.842, 8.138, 6.51], [5.511, 2.351, 8.183], [7.635, 8.561, 13.611], [2.535, 3.349, 7.483], [4.111, 5.93, 6.18], [8.085, 3.886, 10.713], [6.579, 3.515, 7.96], [10.372, 8.478, 12.75], [0.547, 1.11, 10.183], [8.689, 0.2, 14.915], [8.791, 7.923, 12.755], [7.999, 8.722, 9.981], [4.159, 5.885, 7.804], [8.142, 3.76, 7.682], [2.794, 3.078, 9.052], [10.255, 3.102, 12.478], [3.514, 5.422, 10.852], [9.868, 1.108, 14.442], [8.94, 2.442, 7.082], [2.239, 0.499, 6.367], [9.228, 8.556, 7.024], [8.087, 7.658, 6.255], [5.133, 6.892, 8.647], [8.111, 5.044, 6.657], [3.501, 2.99, 6.218], [4.367, 2.756, 9.252], [4.866, 2.257, 6.709], [10.407, 2.023, 11.312], [2.849, 6.98, 5.861], [6.886, 4.787, 11.32], [3.508, 9.333, 8.542], [3.264, 0.193, 7.648], [6.653, 6.576, 8.199], [2.259, 8.384, 8.079], [9.011, 6.455, 13.449], [1.029, 3.911, 12.947], [0.453, 0.451, 13.439], [5.175, 9.42, 11.073], [0.204, 7.961, 6.567], [2.593, 4.454, 9.918], [7.572, 2.35, 10.818], [5.7, 6.38, 13.188], [4.375, 4.524, 11.925], [2.338, 9.25, 13.072], [8.663, 4.085, 9.193], [6.974, 0.948, 10.318], [3.81, 9.593, 10.125], [5.189, 10.329, 16.146], [5.831, 4.899, 12.565], [1.859, 1.883, 9.604], [9.335, 4.244, 11.705], [9.102, 10.183, 6.772], [2.8, 1.732, 5.436], [9.939, 0.973, 9.001], [10.397, 8.017, 24.137], [5.241, 0.056, 20.93], [0.367, 2.703, 19.97], [6.897, 2.769, 24.14], [0.797, 9.549, 16.207], [1.65, 4.062, 24.511], [3.397, 1.294, 22.75], [4.963, 5.26, 20.894], [10.395, 9.268, 22.554], [3.397, 2.768, 24.138], [7.925, 3.109, 17.673], [10.172, 0.918, 19.445], [3.429, 4.393, 18.726], [4.814, 8.337, 16.949], [8.647, 1.623, 24.564], [3.397, 6.545, 22.752], [6.898, 6.544, 22.751], [8.646, 9.312, 24.512], [8.647, 5.432, 23.039], [8.958, 1.372, 17.883], [10.398, 6.546, 22.748], [1.646, 1.621, 24.562], [10.39, 4.558, 20.273], [6.352, 4.339, 18.383], [0.29, 1.498, 15.779], [0.478, 8.459, 20.593], [3.397, 8.018, 24.139], [5.147, 1.622, 24.563], [1.44, 10.46, 20.876], [1.597, 6.606, 14.404], [10.396, 1.295, 22.751], [6.257, 4.023, 13.9], [6.351, 1.25, 18.339], [5.148, 6.872, 24.564], [4.823, 5.121, 17.387], [6.896, 9.267, 22.555], [10.396, 4.019, 22.557], [2.467, 8.194, 20.175], [6.792, 1.255, 20.287], [1.275, 7.546, 16.065], [6.898, 8.017, 24.139], [6.78, 8.354, 16.528], [2.098, 6.514, 17.462], [5.143, 4.062, 24.512], [8.644, 4.064, 24.514], [3.388, 1.636, 19.659], [6.897, 1.295, 22.752], [5.032, 1.738, 14.177], [8.649, 6.871, 24.564], [5.147, 0.181, 23.039], [10.131, 9.369, 19.205], [1.925, 4.902, 20.817], [3.397, 4.018, 22.554], [3.633, 3.462, 20.517], [6.796, 4.535, 20.412], [1.646, 0.182, 23.036], [5.556, 2.827, 20.699], [5.147, 5.432, 23.039], [5.146, 9.312, 24.512], [8.646, 0.183, 23.039], [6.897, 4.017, 22.556], [8.062, 5.1, 16.467], [3.396, 10.117, 20.246], [1.645, 9.312, 24.51], [2.642, 0.768, 15.923], [7.96, 2.959, 19.778], [3.397, 9.266, 22.554], [10.397, 2.768, 24.14], [2.608, 6.351, 19.345], [1.646, 5.432, 23.039], [1.646, 6.872, 24.564], [8.123, 6.61, 18.551], [5.788, 0.424, 11.278], [8.927, 5.89, 17.532], [0.518, 5.931, 12.651], [5.112, 6.416, 15.913], [0.49, 6.576, 19.796], [1.269, 0.802, 17.978], [2.536, 6.378, 11.729], [8.611, 0.503, 20.816], [3.984, 10.42, 14.241], [3.978, 9.708, 18.396], [4.478, 6.885, 18.454], [8.622, 5.284, 20.971], [9.93, 6.746, 16.718], [7.398, 10.488, 16.522], [3.34, 8.389, 15.528], [9.417, 2.49, 13.728], [9.588, 4.576, 18.228], [4.206, 1.3, 17.527], [1.238, 0.494, 16.492], [3.614, 7.282, 13.504], [4.718, 3.434, 16.182], [7.173, 6.808, 14.899]]}, "structure_after_r2SCAN": {"cell_angstrom": [10.5, 10.5, 30.0], "elements": "O O Si O O O O O O O Si O O O Si Si O O Si Si O O Si Si O O Si O Si Si O Si Si Si Si Si O Si Si O Si O Si O O O O O Si O O O O O O Si O O O O O O O Si O O Si O O O O O Hf O O Hf O O O O O Hf Hf Hf O Hf O O O O Hf O O O Hf O O Hf Hf O O O O O O O Hf O O O Hf Hf Hf O O O O O O O O Hf O O O Hf Hf Hf O Hf O Hf O O Hf O O O O Hf Hf Hf O O O P Y O O O O O Y O O O O Y O O O Y P Y O Y", "tags": "0101110100101101000010010111110001110000000001010000111101111101111110002112122122111122222122111122112112122111211221212211211212222112112212211111111111111111111111", "positions_angstrom": [[8.918, 8.432, 8.615], [4.867, 8.988, 12.529], [9.775, 1.052, 7.381], [8.688, 7.793, 11.061], [8.141, 10.34, 10.316], [6.37, 8.578, 10.205], [4.837, 8.443, 8.213], [7.165, 2.553, 15.757], [6.283, 1.078, 8.829], [0.777, 1.049, 6.794], [5.888, 3.007, 14.806], [5.702, 6.305, 5.784], [0.929, 10.22, 10.855], [4.605, 6.439, 10.117], [7.134, 6.383, 6.657], [0.986, 9.757, 12.431], [3.78, 4.45, 5.529], [2.109, 9.531, 5.669], [1.842, 8.138, 6.51], [5.511, 2.351, 8.183], [7.717, 8.669, 13.485], [2.535, 3.349, 7.483], [4.111, 5.93, 6.18], [8.086, 3.911, 10.694], [6.579, 3.515, 7.96], [10.458, 8.508, 12.681], [0.556, 1.136, 10.155], [8.805, 0.221, 14.856], [8.876, 7.986, 12.674], [8.013, 8.754, 9.965], [4.159, 5.885, 7.804], [8.142, 3.76, 7.682], [2.794, 3.078, 9.052], [10.262, 3.159, 12.413], [3.512, 5.436, 10.841], [9.921, 1.173, 14.331], [8.94, 2.442, 7.082], [2.239, 0.499, 6.367], [9.228, 8.556, 7.024], [8.087, 7.658, 6.255], [5.133, 6.892, 8.647], [8.111, 5.044, 6.657], [3.501, 2.99, 6.218], [4.367, 2.756, 9.252], [4.866, 2.257, 6.709], [10.424, 2.088, 11.246], [2.849, 6.98, 5.861], [6.876, 4.852, 11.172], [3.508, 9.333, 8.542], [3.264, 0.193, 7.648], [6.653, 6.576, 8.199], [2.259, 8.384, 8.079], [9.06, 6.527, 13.382], [1.047, 3.937, 12.899], [0.479, 0.504, 13.315], [5.204, 9.444, 11.035], [0.204, 7.961, 6.567], [2.593, 4.458, 9.914], [7.57, 2.377, 10.831], [5.769, 6.491, 13.012], [4.395, 4.554, 11.906], [2.412, 9.339, 12.979], [8.663, 4.085, 9.193], [6.983, 0.977, 10.317], [3.822, 9.604, 10.118], [5.296, 10.494, 15.95], [5.872, 4.998, 12.444], [1.879, 1.873, 9.577], [9.324, 4.298, 11.679], [9.102, 10.183, 6.772], [2.8, 1.732, 5.436], [9.939, 0.973, 9.001], [10.573, 8.273, 23.869], [5.411, 0.302, 20.679], [0.542, 2.951, 19.724], [7.073, 3.025, 23.872], [0.932, 9.769, 16.061], [1.826, 4.318, 24.243], [3.573, 1.55, 22.482], [5.113, 5.518, 20.624], [10.571, 9.524, 22.286], [3.573, 3.024, 23.869], [8.083, 3.322, 17.423], [10.36, 1.154, 19.215], [3.556, 4.585, 18.497], [4.894, 8.525, 16.775], [8.823, 1.879, 24.296], [3.573, 6.801, 22.484], [7.074, 6.8, 22.483], [8.822, 9.568, 24.244], [8.823, 5.688, 22.771], [9.11, 1.592, 17.686], [10.574, 6.802, 22.48], [1.822, 1.877, 24.294], [10.556, 4.802, 20.025], [6.465, 4.536, 18.092], [0.393, 1.681, 15.584], [0.637, 8.685, 20.343], [3.573, 8.274, 23.871], [5.323, 1.878, 24.295], [1.597, 10.704, 20.618], [1.693, 6.699, 14.355], [10.572, 1.551, 22.483], [6.386, 4.182, 13.775], [6.478, 1.418, 18.135], [5.324, 7.128, 24.296], [4.897, 5.288, 17.144], [7.072, 9.523, 22.287], [10.572, 4.275, 22.289], [2.631, 8.423, 19.955], [6.956, 1.513, 20.056], [1.4, 7.764, 15.937], [7.074, 8.273, 23.87], [6.848, 8.482, 16.382], [2.263, 6.726, 17.29], [5.319, 4.318, 24.244], [8.82, 4.32, 24.246], [3.552, 1.849, 19.425], [7.073, 1.551, 22.484], [5.168, 1.881, 13.963], [8.825, 7.127, 24.296], [5.323, 0.437, 22.771], [10.307, 9.598, 18.953], [2.097, 5.139, 20.587], [3.573, 4.274, 22.286], [3.785, 3.67, 20.278], [6.949, 4.813, 20.117], [1.822, 0.438, 22.768], [5.712, 3.089, 20.44], [5.323, 5.688, 22.771], [5.322, 9.568, 24.244], [8.822, 0.439, 22.77], [7.073, 4.273, 22.288], [8.226, 5.294, 16.233], [3.563, 10.34, 20.025], [1.821, 9.568, 24.242], [2.765, 0.99, 15.68], [8.093, 3.213, 19.515], [3.573, 9.522, 22.286], [10.573, 3.024, 23.872], [2.802, 6.576, 19.17], [1.822, 5.688, 22.771], [1.822, 7.128, 24.296], [8.217, 6.742, 18.354], [5.784, 0.457, 11.261], [9.061, 6.086, 17.32], [0.585, 5.976, 12.665], [5.103, 6.593, 15.652], [0.66, 6.809, 19.554], [1.462, 1.069, 17.761], [2.561, 6.414, 11.708], [8.786, 0.762, 20.569], [4.099, 10.572, 14.048], [4.112, 9.906, 18.188], [4.648, 7.057, 18.248], [8.789, 5.511, 20.715], [10.048, 6.993, 16.554], [7.481, 10.62, 16.43], [3.397, 8.59, 15.389], [9.393, 2.525, 13.623], [9.764, 4.787, 17.983], [4.326, 1.512, 17.302], [1.38, 0.714, 16.287], [3.703, 7.345, 13.473], [4.833, 3.562, 15.985], [7.216, 6.934, 14.745]]}, "run_times": ["melt and quench of 2 cells with the learned potential PET-MAD, 64 runs (166 atoms): 2,109 to 5,119 s each on 4 vCPUs (AMD EPYC, Intel Xeon).", "r²SCAN relaxation, 128 runs (166 atoms): 110 to 1,414 s each on 16 vCPUs (AMD EPYC, Intel Xeon).", "HSE06 single point, 4 runs (166 atoms): 738 to 1,141 s each on 16 vCPUs (Intel Xeon)."]}